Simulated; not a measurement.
{"material": "amorphous SiO₂/largely crystalline HfO₂ with an oxide layer of 50% Mo and 50% Ti", "family": "dipole layers between amorphous silica and largely crystalline hafnia", "design": {"dopant": "Mo", "codopant": "Ti", "share": 50}, "added_cations_1e14_per_cm2": {"Mo": 3.63, "Ti": 3.63}, "method": "Learned potentials made this structure. NEP89 quenched the two films, and PET-MAD relaxed them, and then, with every mass set to 25 u, melted the middle of the stack at 5000 K, held it at 3200 K for 4.5 ps, cooled it to 1400 K in 9 ps and then to 100 K, and relaxed it. r²SCAN at 500 eV (PAW, Γ point, dipole correction) then relaxed it for up to 12 steps, towards 0.12 eV/Å. Atoms tagged 0 stayed where the potentials put them, and those tagged 2 moved as one body. The undoped stacks' and crystalline oxides' values were calculated beforehand in the DFT code, with the same PAW files. A threshold shift is the vacuum step of a blank, which is the same stack with a layer of HfO₂, less this stack's.", "check_against_measurements": "This method missed its check: for six elements, differences between mean shifts were 0.32 V off, where 0.25 was allowed and predicting no change gives 0.44. That supports a large change's direction, and not its size. The other quantities are unchecked. No measured shift was compared for Mo. Measured with Ti alone, in other stacks: about +0.25 V for 1 nm of its oxide (Maeng et al., Applied Physics Letters 96, 082905, 2010).", "limits": "There is no silicon channel, gate metal or fixed charge, and the layer was put at the interface by hand. The potentials have no explicit long-range electrostatics. PET-MAD's energies favour large dipoles more than r²SCAN's do, so it probably exaggerates differences between layers. The slab's free faces can set its gap. The melt's height is fixed by an assumed volume for each oxide, which the added thickness mostly repeats.", "note": "This is one small glass. Its step scatters from glass to glass by 0.6 to 1.2 V, depending on the layer, so only the mean of many is a prediction. A state's shares are as the DFT code divides it among the atoms, and another division would give other shares.", "zero_of_the_shifts": "The blank only adds HfO₂ to HfO₂, which should shift nothing, yet its vacuum step lies 0.26 ± 0.05 V from that of the stack with no layer, for an unknown cause. So the zero of these shifts is unsure by about that much, and those from the blank were mostly more negative than the measured ones.", "threshold_shift_of_all_cells_V": {"mean": -0.268, "standard_error": 0.067, "cells": 127, "mean_from_the_stack_with_no_layer": -0.002}, "r2SCAN": {"vacuum_step_hafnia_less_silica_eV": -0.394, "slab_gap_eV": 1.693, "highest_filled_state_shares": {"O": 0.95, "Si": 0.0, "Hf": 0.05, "Mo": 0.0, "Ti": 0.0}, "lowest_empty_state_shares": {"O": 0.34, "Si": 0.02, "Hf": 0.0, "Mo": 0.46, "Ti": 0.18}, "threshold_shift_V": -0.709, "largest_force_left_eV_per_angstrom": 0.076, "dopants": {"Mo": {"effective_coordination_number": 3.81, "oxygen_bond_angstrom": 1.769, "share_of_its_oxygens_on_Si": 0.12, "share_of_its_oxygens_on_Hf": 0.44}, "Ti": {"effective_coordination_number": 3.96, "oxygen_bond_angstrom": 1.845, "share_of_its_oxygens_on_Si": 0.44, "share_of_its_oxygens_on_Hf": 0.31}}, "Si_O_Si_bridges": 43, "oxygens_on_one_Si": 10, "O_O_bonds": 0}, "structure_from_the_learned_potentials": {"cell_angstrom": [10.5, 10.5, 30.0], "elements": "O Si O Si O O Si Si O Si O Si O O O O Si O O O O Si Si O O O Si O O O O O Si O O O O Si O O O O Si O O Si Si Si O O O Si O O Si O O O O O O Si Si O O O O O Si Si Si Si O O O O O Hf O Hf O Hf O O O O Hf O O O Hf O O O Hf Hf O O O O O Hf O O O Hf O O O O O Hf Hf Hf Hf Hf Hf O O Hf O O O O Hf Hf O Hf O O Hf O Hf O O O O Hf Hf Hf O O O O O O Mo O O O O O Mo Ti O Mo O O O Mo O O O Ti O O O Ti Ti O O O", "tags": "1100011110000011101010000110011010101000100101000000110010011111111111001212111211112212122112111112212212221221121221222122121222221111221212111111111111111111111111111111", "positions_angstrom": [[0.919, 2.918, 14.597], [6.334, 1.24, 10.36], [5.775, 4.204, 5.586], [0.482, 7.724, 6.229], [7.397, 4.171, 7.596], [2.942, 3.601, 9.968], [7.589, 1.078, 13.136], [3.894, 7.684, 12.669], [9.673, 3.621, 16.601], [7.151, 4.893, 6.149], [1.87, 5.605, 8.465], [2.647, 4.184, 8.475], [4.549, 8.046, 6.487], [10.038, 4.964, 7.461], [7.08, 2.531, 9.689], [5.292, 6.375, 10.936], [5.766, 7.35, 9.789], [0.224, 9.252, 5.685], [7.341, 7.8, 9.925], [6.677, 8.81, 7.6], [4.786, 1.593, 9.995], [1.114, 0.074, 6.138], [10.056, 5.0, 5.83], [2.691, 8.866, 8.39], [0.391, 0.531, 7.506], [0.961, 9.435, 15.163], [2.368, 9.635, 14.397], [0.072, 7.45, 7.805], [1.223, 1.496, 5.356], [10.049, 5.82, 9.937], [0.957, 1.656, 11.468], [8.544, 4.627, 5.325], [3.26, 8.924, 9.958], [0.797, 4.043, 5.349], [1.992, 10.412, 13.053], [3.434, 2.932, 5.641], [6.905, 10.371, 9.752], [5.918, 7.465, 7.118], [4.088, 4.281, 7.74], [10.306, 6.548, 5.347], [4.509, 6.209, 13.261], [8.363, 1.619, 7.691], [0.286, 5.98, 8.485], [9.646, 3.426, 10.997], [2.669, 10.062, 6.191], [6.562, 8.664, 13.614], [9.507, 0.617, 8.313], [7.537, 9.067, 8.946], [5.611, 6.534, 8.411], [2.092, 7.518, 6.177], [8.942, 9.605, 8.418], [4.738, 3.371, 6.543], [9.03, 1.204, 12.396], [9.672, 1.093, 9.823], [7.131, 2.637, 8.081], [1.788, 3.089, 7.603], [7.684, 5.178, 11.348], [5.706, 2.26, 7.314], [6.842, 6.506, 6.181], [6.494, 1.318, 11.963], [4.859, 8.695, 9.738], [9.912, 1.843, 11.204], [4.005, 2.739, 10.845], [5.066, 3.742, 11.571], [3.344, 1.932, 12.058], [3.06, 7.85, 11.24], [5.252, 8.65, 12.647], [2.69, 10.324, 10.523], [2.248, 0.783, 11.774], [9.288, 4.967, 11.091], [1.808, 2.898, 5.965], [3.081, 8.616, 6.825], [0.735, 8.285, 19.936], [2.013, 8.996, 24.671], [0.371, 0.113, 18.904], [5.513, 8.994, 24.667], [6.33, 8.095, 20.348], [0.091, 6.524, 20.533], [8.838, 7.55, 20.097], [3.764, 2.597, 24.233], [5.404, 0.352, 21.054], [3.961, 1.788, 20.503], [7.488, 10.329, 19.017], [5.524, 5.431, 21.078], [3.766, 4.066, 22.842], [7.265, 4.065, 22.851], [5.589, 3.934, 18.147], [2.022, 6.553, 24.615], [3.583, 8.166, 20.107], [0.262, 4.069, 22.854], [7.262, 2.592, 24.237], [0.924, 6.533, 16.128], [4.609, 2.6, 17.09], [9.012, 6.552, 24.622], [3.813, 6.228, 20.372], [0.278, 1.5, 20.409], [7.187, 7.91, 17.704], [7.783, 7.703, 12.921], [1.951, 5.484, 20.921], [2.016, 3.745, 24.663], [7.267, 1.34, 22.651], [4.296, 0.672, 16.9], [3.771, 6.595, 22.657], [0.255, 1.343, 22.656], [1.587, 1.186, 16.694], [5.516, 5.184, 23.139], [0.26, 9.315, 22.857], [7.266, 6.593, 22.66], [10.496, 5.232, 18.984], [3.761, 9.314, 22.85], [9.011, 3.744, 24.671], [9.007, 3.78, 18.547], [1.8, 4.134, 19.078], [3.764, 7.846, 24.244], [2.304, 9.507, 19.474], [0.262, 7.848, 24.25], [9.013, 5.185, 23.147], [1.968, 0.187, 21.045], [5.514, 1.301, 24.603], [7.263, 7.845, 24.247], [3.762, 1.34, 22.651], [9.151, 0.087, 21.0], [7.265, 9.312, 22.852], [5.514, 6.55, 24.616], [9.224, 9.311, 19.242], [0.261, 2.597, 24.241], [2.031, 2.704, 20.569], [5.514, 10.428, 23.134], [0.265, 6.595, 22.665], [9.011, 8.996, 24.675], [2.011, 10.432, 23.14], [5.51, 3.743, 24.664], [7.33, 6.234, 20.539], [6.855, 5.234, 13.862], [7.379, 2.822, 17.536], [9.013, 5.271, 21.121], [2.011, 1.305, 24.608], [9.011, 10.432, 23.14], [7.215, 1.157, 20.442], [2.016, 5.185, 23.141], [2.406, 6.222, 18.514], [9.009, 1.302, 24.614], [8.822, 2.479, 20.111], [5.775, 2.525, 19.807], [6.254, 0.523, 16.395], [3.521, 10.37, 15.25], [5.797, 8.164, 18.63], [7.285, 10.078, 13.716], [3.436, 0.752, 18.887], [3.736, 6.836, 16.011], [5.763, 5.102, 16.374], [3.856, 4.213, 19.328], [8.429, 6.154, 13.638], [7.656, 1.565, 16.197], [5.084, 6.477, 18.63], [2.235, 7.119, 16.974], [7.504, 2.071, 14.395], [2.011, 8.865, 17.462], [2.914, 8.181, 13.846], [0.794, 2.801, 16.275], [6.247, 7.807, 14.955], [0.367, 2.721, 18.702], [9.719, 8.894, 17.369], [5.282, 6.234, 15.178], [4.702, 9.329, 17.829], [9.822, 5.54, 12.592], [1.99, 3.947, 17.0], [0.25, 10.169, 16.693], [5.924, 5.169, 12.072], [9.01, 6.416, 15.162], [7.373, 4.96, 18.964], [9.407, 0.9, 16.295]]}, "structure_after_r2SCAN": {"cell_angstrom": [10.5, 10.5, 30.0], "elements": "O Si O Si O O Si Si O Si O Si O O O O Si O O O O Si Si O O O Si O O O O O Si O O O O Si O O O O Si O O Si Si Si O O O Si O O Si O O O O O O Si Si O O O O O Si Si Si Si O O O O O Hf O Hf O Hf O O O O Hf O O O Hf O O O Hf Hf O O O O O Hf O O O Hf O O O O O Hf Hf Hf Hf Hf Hf O O Hf O O O O Hf Hf O Hf O O Hf O Hf O O O O Hf Hf Hf O O O O O O Mo O O O O O Mo Ti O Mo O O O Mo O O O Ti O O O Ti Ti O O O", "tags": "1100011110000011101010000110011010101000100101000000110010011111111111001212111211112212122112111112212212221221121221222122121222221111221212111111111111111111111111111111", "positions_angstrom": [[0.9, 2.716, 14.602], [6.293, 1.227, 10.34], [5.775, 4.204, 5.586], [0.482, 7.724, 6.229], [7.397, 4.171, 7.596], [2.912, 3.583, 9.963], [7.519, 1.003, 13.11], [3.842, 7.579, 12.647], [9.608, 3.379, 16.614], [7.151, 4.893, 6.149], [1.87, 5.605, 8.465], [2.647, 4.184, 8.475], [4.549, 8.046, 6.487], [10.038, 4.964, 7.461], [7.054, 2.522, 9.686], [5.294, 6.353, 10.924], [5.761, 7.347, 9.795], [0.224, 9.252, 5.685], [7.334, 7.804, 9.923], [6.677, 8.81, 7.6], [4.748, 1.574, 9.957], [1.114, 0.074, 6.138], [10.056, 5.0, 5.83], [2.691, 8.866, 8.39], [0.391, 0.531, 7.506], [0.88, 9.236, 15.142], [2.293, 9.468, 14.401], [0.072, 7.45, 7.805], [1.223, 1.496, 5.356], [10.043, 5.793, 9.93], [0.915, 1.587, 11.54], [8.544, 4.627, 5.325], [3.243, 8.887, 9.966], [0.797, 4.043, 5.349], [1.981, 10.346, 13.098], [3.434, 2.932, 5.641], [6.891, 10.375, 9.722], [5.918, 7.465, 7.118], [4.088, 4.281, 7.74], [10.306, 6.548, 5.347], [4.482, 6.11, 13.219], [8.363, 1.619, 7.691], [0.286, 5.98, 8.485], [9.644, 3.41, 11.052], [2.669, 10.062, 6.191], [6.48, 8.583, 13.616], [9.507, 0.617, 8.313], [7.537, 9.067, 8.946], [5.611, 6.534, 8.411], [2.092, 7.518, 6.177], [8.942, 9.605, 8.418], [4.738, 3.371, 6.543], [8.952, 1.142, 12.353], [9.694, 1.118, 9.807], [7.131, 2.637, 8.081], [1.788, 3.089, 7.603], [7.68, 5.156, 11.349], [5.706, 2.26, 7.314], [6.842, 6.506, 6.181], [6.421, 1.267, 11.944], [4.847, 8.687, 9.754], [9.886, 1.818, 11.224], [3.963, 2.697, 10.834], [5.041, 3.69, 11.547], [3.317, 1.879, 12.046], [3.036, 7.766, 11.199], [5.165, 8.587, 12.652], [2.652, 10.267, 10.558], [2.215, 0.72, 11.819], [9.284, 4.957, 11.106], [1.808, 2.898, 5.965], [3.081, 8.616, 6.825], [0.651, 7.99, 19.925], [1.933, 8.676, 24.666], [0.289, -0.176, 18.883], [5.433, 8.674, 24.662], [6.232, 7.762, 20.324], [0.012, 6.225, 20.54], [8.767, 7.241, 20.097], [3.684, 2.276, 24.229], [5.327, 0.042, 21.041], [3.89, 1.467, 20.502], [7.411, 10.0, 19.016], [5.447, 5.125, 21.066], [3.686, 3.746, 22.838], [7.185, 3.744, 22.847], [5.504, 3.694, 18.157], [1.942, 6.233, 24.611], [3.522, 7.863, 20.04], [0.183, 3.748, 22.85], [7.182, 2.272, 24.233], [0.848, 6.266, 16.099], [4.556, 2.342, 17.098], [8.932, 6.232, 24.618], [3.742, 5.927, 20.376], [0.2, 1.194, 20.409], [7.111, 7.519, 17.694], [7.684, 7.644, 12.872], [1.874, 5.18, 20.91], [1.937, 3.424, 24.658], [7.187, 1.019, 22.647], [4.274, 0.409, 16.912], [3.691, 6.274, 22.652], [0.176, 1.022, 22.652], [1.474, 0.94, 16.687], [5.436, 4.863, 23.135], [0.181, 8.994, 22.853], [7.186, 6.272, 22.656], [10.429, 4.939, 18.988], [3.682, 8.994, 22.846], [8.931, 3.423, 24.666], [8.932, 3.493, 18.569], [1.723, 3.833, 19.097], [3.684, 7.525, 24.239], [2.217, 9.2, 19.461], [0.183, 7.527, 24.246], [8.933, 4.864, 23.142], [1.901, -0.134, 21.031], [5.434, 0.98, 24.598], [7.183, 7.524, 24.243], [3.682, 1.019, 22.647], [9.075, -0.229, 20.99], [7.185, 8.991, 22.848], [5.435, 6.23, 24.612], [9.152, 9.004, 19.247], [0.182, 2.276, 24.236], [1.962, 2.38, 20.571], [5.434, 10.108, 23.129], [0.185, 6.275, 22.661], [8.931, 8.675, 24.67], [1.932, 10.111, 23.135], [5.431, 3.422, 24.659], [7.259, 5.931, 20.551], [6.814, 5.158, 13.825], [7.306, 2.571, 17.538], [8.941, 4.955, 21.11], [1.931, 0.984, 24.603], [8.932, 10.111, 23.136], [7.133, 0.839, 20.433], [1.936, 4.864, 23.136], [2.32, 5.926, 18.49], [8.929, 0.981, 24.61], [8.738, 2.159, 20.104], [5.696, 2.217, 19.785], [6.218, 0.3, 16.33], [3.462, 10.142, 15.274], [5.717, 7.823, 18.602], [7.22, 9.995, 13.671], [3.374, 0.44, 18.867], [3.665, 6.611, 15.961], [5.697, 4.877, 16.317], [3.775, 3.921, 19.34], [8.369, 6.124, 13.601], [7.588, 1.382, 16.161], [4.978, 6.134, 18.596], [2.161, 6.828, 16.957], [7.445, 1.979, 14.378], [1.933, 8.569, 17.438], [2.817, 8.026, 13.801], [0.726, 2.567, 16.273], [6.169, 7.705, 14.938], [0.284, 2.43, 18.721], [9.619, 8.635, 17.349], [5.248, 6.075, 15.181], [4.703, 9.042, 17.764], [9.813, 5.579, 12.577], [1.921, 3.694, 17.017], [0.139, 9.933, 16.695], [5.89, 5.124, 12.06], [8.923, 6.435, 15.127], [7.294, 4.672, 18.968], [9.32, 0.669, 16.268]]}, "run_times": ["melt and quench of 2 cells with the learned potential PET-MAD, 64 runs (172 atoms): 2,129 to 6,232 s each on 4 vCPUs (AMD EPYC, Intel Xeon).", "r²SCAN relaxation, 128 runs (172 atoms): 163 to 1,168 s each on 16 vCPUs (AMD EPYC, Intel Xeon).", "HSE06 single point, 4 runs (172 atoms): 788 to 1,011 s each on 16 vCPUs (AMD EPYC)."]}